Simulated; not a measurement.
{"subject": "Segregation of C to the coincidence interface of Ru(0001) with two sheets of graphene", "series": ["Guests at the coincidence interface of Ru(0001) with two sheets of graphene, in which the guest changes", "C at the interfaces of Ru (hcp), in which the other material or the faces that meet changes"], "method": "Plane-wave PAW r²SCAN+rVV10, at a cutoff of 450 eV, with no spin–orbit coupling, zero-point energy or entropy. The periodic cell has 155 sites and one guest for every 0.82 nm² of the interface, 9.7 Å from its images. Its size is fixed, and its second interface, whose atoms are held, is 15.4 Å away across the Ru. The learned potential PET-MAD proposed forms at the interface from 68 starts. r²SCAN+rVV10 relaxed 6 of those forms, mostly the likeliest to be lowest. The perfect crystal, in a cell of 96 sites, was searched likewise. The starts had the guest both on sites and in holes, and an atom that it replaces goes to the perfect crystal. A guest beside a vacancy wasn't tried, and a large one may lie lower there. Nor was it tried on the sites of the C or inside that, where it may lie lower. Relaxations ran to 0.015 eV/Å, looser than the program's default, on 6 k-points with a Gaussian smearing of 0.25 eV. Each energy is a single point on 31 k-points, at a smearing of 0.15 eV, with a search for lower electronic states, extrapolated to no smearing. In those the program solves a few k-points and interpolates to the rest, which isn't its default, and the search's trials take a coarser mesh. The other cells' meshes are about as dense. The other methods are such single points on r²SCAN+rVV10's lowest structures, scaled to their own volume of Ru: rev-vdW-DF2 (390 eV, lengths × 1.0054) and RPBE+D4 (390 eV, lengths × 1.0022). Neighbours are an element's atoms up to 1.25 times as far as its nearest. A segregation energy is a form's energy less that of the guest's lowest form in the perfect crystal, so a negative one means that the interface binds it. Whether the guest would dissolve or precipitate isn't tested.", "known_errors": "In our tests on 6 cases at interfaces, twice the area moved the lowest segregation energy by 0.04 eV on average (8% of the mean size, and at most 0.11 eV), and the change in the work of separation by 0.07 eV on average (8% of the mean size, and at most 0.18 eV). Harder searches on other potentials found a form over 0.05 eV lower, in the bulk or at the interface, in none of 20 random cases, and on the faces in 4 of 20. None of those tests had a compound wire or SiO2. ", "lab_check": "Too few measurements could be compared to pass or fail our segregation energies at interfaces. Against the only one, a loosely measured enthalpy at Al's interface with Al₂O₃, r²SCAN bound the guest too weakly, by 57% of the measured size.", "clean_interface": {"method": "r²SCAN+rVV10", "surface_cells_of_wire_and_partner": [13, 16], "angle_between_their_shortest_lattice_vectors_deg": 13.9, "wire_strain_percent": 0, "partner_principal_strains_percent": [-1.0, -1.0], "wire_thickness_A": 15.4, "partner_thickness_A": 6.3, "wire_atoms_in_a_full_layer": 13, "wire_atoms_added_at_the_interface": 0, "wires_outer_layers": [{"atoms": 13, "spacing_from_the_partners_first_layer_A": 2.46}], "pairs_across_the_interface": {"Ru-C": {"shortest_A": 2.22, "within_2.66_A": {"pairs_per_nm2": 19.5, "mean_A": 2.38}}}, "work_of_separation_J_m2": 0.72, "work_of_parting_one_layer_within_the_wire_J_m2": 6.76, "found_by": "learned potentials' searches over translations and the number of the wire's atoms, with the lowest forms relaxed in r²SCAN+rVV10. The orientation and termination were chosen, and the interface was kept sharp."}, "doubts": ["Some of these results are doubtful; see the notes after them."], "in_the_perfect_crystal": [{"form": "interstitial", "r²SCAN+rVV10": {"nearest_site_of_the_clean_cell_A": 1.88, "guest_to_neighbours_A": {"Ru": [1.99, 1.99, 1.99, 1.99, 1.99, 1.99]}, "guest_Voronoi_volume_A3": 7.9, "largest_move_of_the_host_A": 0.11, "guest_Bader_charge_e": -0.9, "guest_Hirshfeld_moment_muB": 0.0}, "rev-vdW-DF2": {"guest_Hirshfeld_moment_muB": 0.0}, "RPBE+D4": {"guest_Hirshfeld_moment_muB": 0.0}}], "at_the_interface": [{"form": "interstitial, 2.1 Å from the plane", "such_places_per_nm2": 3.66, "r²SCAN+rVV10": {"nearest_site_of_the_clean_cell_A": 1.75, "guest_to_neighbours_A": {"Ru": [1.94, 1.97, 1.97, 2.03, 2.05, 2.1]}, "guest_Voronoi_volume_A3": 8.1, "largest_move_of_the_host_A": 0.25, "guest_Bader_charge_e": -0.85, "guest_Hirshfeld_moment_muB": 0.0, "segregation_energy_eV": -0.26}, "rev-vdW-DF2": {"guest_Hirshfeld_moment_muB": 0.0}, "RPBE+D4": {"guest_Hirshfeld_moment_muB": 0.0}}, {"form": "interstitial, 2.0 Å from the plane", "such_places_per_nm2": 3.66, "r²SCAN+rVV10": {"nearest_site_of_the_clean_cell_A": 1.72, "guest_to_neighbours_A": {"Ru": [1.94, 1.95, 1.95, 2.05, 2.06, 2.08]}, "guest_Voronoi_volume_A3": 8.1, "largest_move_of_the_host_A": 0.25, "guest_Bader_charge_e": -0.86, "guest_Hirshfeld_moment_muB": 0.0, "segregation_energy_eV": -0.25}}, {"form": "interstitial, 1.9 Å from the plane", "such_places_per_nm2": 1.22, "r²SCAN+rVV10": {"nearest_site_of_the_clean_cell_A": 1.68, "guest_to_neighbours_A": {"Ru": [1.94, 1.94, 1.94, 2.08, 2.08, 2.08]}, "guest_Voronoi_volume_A3": 8.2, "largest_move_of_the_host_A": 0.31, "guest_Bader_charge_e": -0.86, "guest_Hirshfeld_moment_muB": 0.0, "segregation_energy_eV": -0.2}}, {"form": "interstitial, 2.0 Å from the plane", "such_places_per_nm2": 3.66, "r²SCAN+rVV10": {"nearest_site_of_the_clean_cell_A": 1.74, "guest_to_neighbours_A": {"Ru": [1.94, 1.95, 1.96, 2.05, 2.06, 2.09]}, "guest_Voronoi_volume_A3": 8.1, "largest_move_of_the_host_A": 0.26, "guest_Bader_charge_e": -0.86, "guest_Hirshfeld_moment_muB": 0.0, "segregation_energy_eV": -0.18}}, {"form": "interstitial, 2.1 Å from the plane", "such_places_per_nm2": 3.66, "r²SCAN+rVV10": {"nearest_site_of_the_clean_cell_A": 1.73, "guest_to_neighbours_A": {"Ru": [1.95, 1.95, 1.96, 2.01, 2.07, 2.08]}, "guest_Voronoi_volume_A3": 8.0, "largest_move_of_the_host_A": 0.26, "guest_Bader_charge_e": -0.84, "guest_Hirshfeld_moment_muB": 0.0, "segregation_energy_eV": -0.18}}, {"form": "in place of Ru, 1.8 Å from the plane (the roomiest site)", "such_places_per_nm2": 3.66, "r²SCAN+rVV10": {"site_without_the_guest": {"neighbours": "9 Ru at a mean 2.64 Å and 8 C at a mean 3.23 Å", "Voronoi_volume_A3": 14.4}, "guest_off_that_site_A": 1.32, "guest_to_neighbours_A": {"Ru": [1.95, 1.95, 2.03, 2.03, 2.4]}, "guest_Voronoi_volume_A3": 12.5, "largest_move_of_the_host_A": 0.18, "guest_Bader_charge_e": -0.73, "guest_Hirshfeld_moment_muB": 0.0, "segregation_energy_eV": 0.05}}], "lowest_form": {"segregation_energy_eV": {"r²SCAN+rVV10": -0.26, "rev-vdW-DF2": -0.24, "RPBE+D4": -0.47}, "agreement": "The methods agree on the sign. In r²SCAN+rVV10, rev-vdW-DF2 and RPBE+D4 the interface binds the guest. They span 0.23 eV, or 49% of the largest."}, "cohesion": {"method": "The cell is parted between its two materials by 13 Å of vacuum, with a dipole correction, and relaxed. The change in the work of separation is the guest's energy on the faces less that in its lowest form at the interface (Rice and Wang's measure), so a positive one strengthens it and a negative one embrittles it. This is ideal brittle parting, with no plasticity, and it matters only as far as the guest gathers there. r²SCAN+rVV10 relaxed 10 of the potential's forms on the faces. The two materials stay joined at the cell's second interface.", "lab_check": "This sort missed its lab check, of the sign of a guest's effect on adhesion. With the guest in the lowest form that counted on either face, r²SCAN (in some cases r²SCAN+rVV10) had the right sign in 12 of 13 cases where it lowers a measured adhesion, and in 6 of 11 where it raises one (3 of 11 before we found values on oxides' faces unsound, and stopped counting them). With the guest kept on the wire's face those were 9 of 13 and 9 of 11. Most of the measurements are loose, and a bare face can be far more reactive than a real one.", "with_the_guest_on_the_face_of_the_wire": {"form": "added, 1.1 Å beyond the outermost plane of the face of Ru", "r²SCAN+rVV10": {"guest_to_neighbours_A": {"Ru": [1.92, 1.92, 1.92]}, "largest_move_of_the_host_A": 0.12, "guest_Bader_charge_e": -0.67, "guest_Hirshfeld_moment_muB": 0.0, "change_in_work_function_eV": 0.15, "segregation_energy_eV": -1.76}, "rev-vdW-DF2": {"guest_Hirshfeld_moment_muB": 0.0}, "RPBE+D4": {"guest_Hirshfeld_moment_muB": 0.0}, "change_in_work_of_separation_eV_per_guest": {"r²SCAN+rVV10": -1.5, "rev-vdW-DF2": -1.33, "RPBE+D4": -1.04}, "at_this_coverage": {"r²SCAN+rVV10": {"J_m2": -0.29, "percent_of_the_clean_work": -40.8}}, "agreement": "The methods agree on the sign. In r²SCAN+rVV10, rev-vdW-DF2 and RPBE+D4 it lowers the work of separation of the interface. They span 0.46 eV, or 31% of the largest."}, "with_the_guest_on_the_face_of_the_other_material": {"form": "added, 1.8 Å beyond the outermost plane of the face of C", "r²SCAN+rVV10": {"guest_to_neighbours_A": {"C": [1.52, 1.52]}, "largest_move_of_the_host_A": 0.49, "guest_Bader_charge_e": -0.06, "guest_Hirshfeld_moment_muB": 0.43, "change_in_work_function_eV": 1.29, "segregation_energy_eV": 4.84}, "rev-vdW-DF2": {"guest_Hirshfeld_moment_muB": 0.32}, "RPBE+D4": {"guest_Hirshfeld_moment_muB": 0.34}, "change_in_work_of_separation_eV_per_guest": {"r²SCAN+rVV10": 5.1, "rev-vdW-DF2": 4.99, "RPBE+D4": 5.41}, "at_this_coverage": {"r²SCAN+rVV10": {"J_m2": 1.0, "percent_of_the_clean_work": 138.6}}, "agreement": "The methods agree on the sign. In r²SCAN+rVV10, rev-vdW-DF2 and RPBE+D4 it raises the work of this parting, which isn't the easiest. They span 0.42 eV, or 8% of the largest."}}, "structure": {"about": "The lowest form at the interface, relaxed in r²SCAN+rVV10, in Å, from the guest outwards. The interface is normal to z.", "cell": [[9.439, 2.335, 0.0], [-6.742, 7.006, 0.0], [-5.394, 1.557, 21.679]], "atoms": "C 0.00 0.00 0.00; Ru -0.06 -1.62 1.07; Ru 1.40 0.83 1.11; Ru -1.48 0.82 1.00; Ru 1.36 -0.82 -1.27; Ru -0.06 1.62 -1.24; Ru -1.46 -0.81 -1.27; C -0.39 0.33 3.19; Ru 2.70 -1.58 0.84; Ru -0.07 3.14 0.89; Ru 2.65 1.55 -1.20; Ru -2.76 -1.60 0.84; Ru -0.05 -3.14 -1.21; C -0.02 -1.05 3.24; Ru -2.78 1.56 -1.23; C 0.63 1.30 3.18; Ru 1.30 0.78 -3.35; Ru -0.06 -1.57 -3.35; C -1.74 0.74 3.20; Ru -1.41 0.78 -3.35; C -1.05 -2.01 3.11; C 1.97 0.87 3.28; C 1.31 -1.44 3.61; C -2.75 -0.25 3.12; Ru 2.65 3.12 0.83; Ru 4.02 0.77 0.85; Ru 1.29 -3.88 0.86; Ru 3.96 -0.78 -1.20; C 0.26 2.69 3.24; Ru 2.63 -3.10 -1.19; Ru 1.27 3.88 -1.19; Ru -2.77 3.12 0.81; Ru -1.42 -3.92 0.87; C -2.44 -1.63 3.08; Ru -4.11 0.77 0.86; Ru -4.09 -0.78 -1.20; C 2.31 -0.47 3.63; Ru 2.65 -1.57 -3.39; C -2.07 2.10 3.51; Ru -0.05 3.12 -3.37; Ru -2.77 -1.57 -3.38; C -0.72 -3.38 3.15; C 2.98 1.87 3.19; C -1.07 3.07 3.56; C 1.64 -2.79 3.66; C 1.28 3.64 3.17; C -4.10 0.14 3.15; Ru 3.99 0.78 -3.34; Ru 2.64 3.11 -3.34; Ru 1.29 -3.90 -3.34; C 3.65 -0.84 3.76; Ru -1.40 -3.91 -3.34; Ru -2.76 3.11 -3.35; Ru -4.11 0.77 -3.35; C -3.44 -2.60 3.42; C -3.41 2.48 3.59; Ru 5.33 -1.57 0.80; Ru 1.29 -0.78 -5.47; C -1.75 -4.33 3.21; Ru -0.06 1.56 -5.47; Ru -1.41 -0.78 -5.46; C -4.42 1.51 3.34; Ru -5.44 1.55 -1.20; C 4.66 0.12 3.52; C -1.40 4.42 3.72; C 4.00 -2.20 3.86; C -5.12 -0.87 3.23; Ru 2.64 1.56 -5.48; Ru -0.06 -3.12 -5.48; Ru 5.35 -3.14 -1.20; Ru -2.76 1.56 -5.48; Ru 5.34 -1.56 -3.33; C -3.76 3.83 3.80; C -0.06 -1.16 6.56; C 0.95 -0.19 6.61; C -1.41 -0.78 6.51; C 0.61 1.17 6.59; C -1.75 0.58 6.56; Ru 3.99 -0.78 -5.47; Ru 2.64 -3.12 -5.47; C -0.74 1.56 6.61; Ru 1.29 3.89 -5.47; Ru 6.71 -0.77 -1.21; C -5.77 1.89 3.25; Ru -4.11 -0.78 -5.48; C 0.28 -2.53 6.61; C 2.29 -0.58 6.72; C 1.62 2.14 6.62; C -2.42 -1.75 6.56; C -3.10 0.97 6.61; C 6.33 -1.61 3.48; C -1.08 2.92 6.72; C 3.31 0.39 6.71; C -0.74 -3.50 6.59; C 1.62 -2.91 6.72; C -6.79 0.91 3.08; C 2.63 -1.94 6.80; C -2.08 -3.11 6.61; C -6.09 3.25 3.32; C -3.77 -1.36 6.61; Ru 1.29 0.78 -7.60; Ru -0.06 -1.55 -7.59; C -0.06 3.89 6.71; Ru -1.41 0.78 -7.60; C -4.11 0.00 6.59; Ru -5.45 1.56 -5.48; C -3.43 2.33 6.72; C -2.42 3.31 6.80; Ru 2.64 -1.55 -7.61; Ru -0.06 3.11 -7.61; Ru -2.76 -1.56 -7.61; Ru 5.33 -3.11 -5.47; C 3.98 -2.33 6.86; C -3.09 -4.08 6.72; C 5.00 -1.36 6.80; C -4.78 -2.33 6.72; C -5.46 0.39 6.62; Ru 3.98 0.78 -7.61; Ru 2.64 3.11 -7.61; Ru 1.29 -3.89 -7.61; Ru 6.68 -0.78 -5.47; C -4.78 2.73 6.71; Ru -4.11 0.78 -7.61; C -5.79 1.75 6.63; C -6.47 -0.58 6.63; Ru 5.33 -1.56 -7.60; Ru 3.98 -3.89 -7.61; Ru 1.28 -0.77 -9.74; Ru -0.06 1.55 -9.74; Ru -1.41 -0.78 -9.73; Ru -0.06 0.00 9.91; C -7.14 2.14 6.62; Ru 2.63 1.56 -9.75; Ru -0.06 -3.11 -9.74; Ru -2.76 1.56 -9.74; Ru 2.63 0.01 9.90; Ru 1.28 -2.34 9.90; Ru 1.29 2.33 9.91; Ru -1.40 2.33 9.90; Ru -1.42 -2.33 9.91; Ru -2.76 0.00 9.91; Ru 3.99 -0.78 -9.73; Ru 2.63 -3.11 -9.73; C -8.15 1.17 6.63; Ru -4.11 -2.32 9.90; Ru -4.11 2.33 9.90; Ru 8.03 -1.56 -7.61; Ru 5.33 1.56 -9.73; Ru -5.46 1.56 -9.74; Ru -2.76 4.67 9.89; Ru -5.46 0.01 9.91; Ru 5.33 -3.12 -9.73; Ru 6.68 -0.78 -9.73; Ru -6.81 2.33 9.91; Ru 8.03 -3.11 -9.74; Ru -9.50 2.34 9.90"}, "notes_on_the_results": {"doubts": ["In RPBE+D4, at the interface, the program questioned a state or an energy (dispersion_reference_change)."]}, "run_times": ["r²SCAN+rVV10 stresses of the perfect crystal, for its lattice, in the DFT code (2 atoms): 25 s on 16 vCPUs (AMD EPYC).", "relaxations with the learned potential PET-MAD, which propose the guest's sites, 4 runs (96 to 155 atoms): 201 to 598 s each on 16 vCPUs (AMD EPYC).", "r²SCAN+rVV10 relaxation, 29 runs (96 to 156 atoms): 114 to 3,950 s each on 8 vCPUs (AMD EPYC, Intel Xeon).", "r²SCAN+rVV10 single point, with a search for lower electronic states, in the DFT code, 2 runs (96 to 97 atoms): 807 to 1,772 s each on 8 vCPUs (AMD EPYC, Intel Xeon).", "rev-vdW-DF2 stresses of the perfect crystal, for its lattice, in the DFT code (2 atoms): 16 s on 16 vCPUs (AMD EPYC).", "rev-vdW-DF2 single point, with a search for lower electronic states, in the DFT code, 2 runs (96 to 97 atoms): 363 to 487 s each on 8 vCPUs (AMD EPYC).", "RPBE+D4 stresses of the perfect crystal, for its lattice, in the DFT code (2 atoms): 14 s on 16 vCPUs (AMD EPYC).", "RPBE+D4 single point, with a search for lower electronic states, in the DFT code, 2 runs (96 to 97 atoms): 320 to 567 s each on 8 vCPUs (AMD EPYC, Intel Xeon).", "r²SCAN+rVV10 single point, with a search for lower electronic states, in the DFT code, 6 runs (155 to 156 atoms): 544 to 2,242 s each on 16 vCPUs (AMD EPYC, Intel Xeon).", "r²SCAN+rVV10 single point, with a search for lower electronic states, in the DFT code, 2 runs (155 atoms): 66 to 67 s each on one H200.", "rev-vdW-DF2 single point, with a search for lower electronic states, in the DFT code (156 atoms): 528 s on 16 vCPUs (Intel Xeon).", "rev-vdW-DF2 single point, with a search for lower electronic states, in the DFT code (155 atoms): 34 s on one H200.", "RPBE+D4 single point, with a search for lower electronic states, in the DFT code (156 atoms): 286 s on 16 vCPUs (AMD EPYC).", "RPBE+D4 single point, with a search for lower electronic states, in the DFT code (155 atoms): 34 s on one H200.", "r²SCAN+rVV10 relaxation (156 atoms): 77 s on one H100.", "r²SCAN+rVV10 single point, with a search for lower electronic states, in the DFT code, 3 runs (156 atoms): 49 to 66 s each on one H100.", "rev-vdW-DF2 single point, with a search for lower electronic states, in the DFT code, 4 runs (155 to 156 atoms): 29 to 34 s each on one H100.", "RPBE+D4 single point, with a search for lower electronic states, in the DFT code, 4 runs (155 to 156 atoms): 26 to 37 s each on one H100."]}